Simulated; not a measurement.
{"film": "amorphous InGaZnO₄", "defect": "an oxygen vacancy", "method": "Plane-wave PAW DFT in VASP 6.6.1, with the potentials In_d, Ga_d_GW, Zn, O and H, at 450 eV, in a periodic amorphous cell of about 72 metal atoms, made self-consistent at the one k-point (¼, ¼, ¼). Each run begins with a rough one in PBEsol, which in a charged cell gives a BRMIX warning, as it starts from neutral atoms. Every run is a single point at a structure that r²SCAN relaxed in our DFT code, in a cell that a learned potential had quenched. A defect's structure is a minimum from a search about one site. It needn't be the lowest there, nor its charge the stable one. The cell has one defect for about 100 O, and a uniform background cancels any charge. Its O are matched to the perfect film's by the least movement, which also names any vacant site, and a distance from the defect is from the nearest of that site and its H. r²SCAN and LAK are meta-GGAs, and HSE06 is a screened hybrid. A shift is a core electron's binding energy, as XPS sees it, less its element's mean in the perfect cell. An initial-state shift has no hole, and is that of the depth of r²SCAN's 1s level, for the metals too. A shift with the hole comes from the cost in total energy of taking an electron from one atom's O 1s, In 3d, Ga 2p or Zn 2p shell and out of the cell, while the valence electrons relax, without spin, and the atoms and the other core electrons are held. That cost less the 1s level's depth is set against its mean over eight O, or two atoms of that metal, drawn at random from the perfect cell, and the difference is added to the initial-state shift. A defect's cell is aligned with the perfect one on the levels of the half of the atoms that lie furthest from the defect. The atoms described are any hydroxyl's O, the nearest metal to any H on metal and, where electrons are trapped, the nearby metal or pair of metals whose spheres gain most s electrons in r²SCAN. Beside an H, those must also match the metals that hold the electrons in our DFT code. If that leaves no O or no metal, the most changed one is added, which is that within 4 Å whose 1s level the defect moves most, up or down. In, Ga and Zn count as bonded to O within 2.65, 2.35 and 2.5 Å, and to H within 2.45, 2.2 and 2.25, and H to O within 1.3.", "film's_making": "The film is modelled by 8 cubic, periodic and stoichiometric cells of 168 atoms, with no surface and no hydrogen of their own. A learned potential cooled each from a melt, at 10 K/ps from 1,900 to 700 K, at no pressure. r²SCAN relaxed the cells to zero pressure, though a cube keeps a shear stress of about 1 GPa, and aged them: it put a vacancy (neutral, and +2) or a proton at each O, or a hydride beside each metal atom, relaxed, undid that and relaxed again, and kept any form that was over 0.04 eV lower with no O–O or metal–metal bond. A wider search can still find lower ones. A sputtered or ALD film isn't made so, and its structure may differ.", "known_errors": "An initial-state shift can have the wrong sign beside a defect: in our first 450 or so defects, r²SCAN's hole added 0.4 to 1.0 eV at a hydroxyl, and took 0.3 to 1.0 eV from a metal with trapped electrons, 0.2 ± 0.1 from a hydride's metal and 0.1 ± 0.2 from an O beside a vacancy. Beside a charged defect that was alone, with no free carriers, the shifts would be roughly 0.2 eV higher for each positive charge and lower for each negative one, which can be 100% of them, and that isn't added. The few drawn atoms leave the zero of the shifts with a hole unsure by about 0.04 eV, or 8% of a shift of 0.5 eV. In five defects' cells, a cutoff of 600 eV or four k-points moved r²SCAN's shifts by at most 0.01 eV, or 2% of their mean size. Between gases, such shifts were within about 5% of those of PySCF with all electrons, though each metal had only two or three gases. No larger cell was tried, and no second code has repeated a film.", "lab_check": "Against hydroxyls' measured O 1s shifts in eight crystalline hydroxides and oxyhydroxides, r²SCAN's were 14% (0.16 eV) off on average, mostly too small, which passes our bar of 25%. LAK's and HSE06's were 12% off. In amorphous InGaZnO₄, ZnGa₂O₄ and ZnAl₂O₄, seven separations of O 1s from a metal's line, less the same in that metal's own oxide, were 92% (0.23 eV) off in r²SCAN, which misses that bar, though the sources themselves scatter by 0.1 to 0.3 eV. The shifts of metal–metal bonds in GaSe and InSe had the right sign and were 33% too small, but are too few for a test. No shift at a vacancy or a hydride was checked.", "series": "XPS shifts: oxygen vacancies in amorphous InGaZnO₄", "cell": {"name": "cell 3, site 145", "atoms_with_no_defect": "In24 Ga24 Zn24 O96", "side_Å": 12.92, "film's_density_g/cm³": 5.84}, "charge": "0", "metals_about_the_vacant_site_in_the_perfect_film": "Ga2Zn", "atoms_within_4_Å_of_the_defect_or_described_below,_by_their_numbers_in_this_cell,_xyz_in_Å": "the vacant site: 0.00 0.00 0.00; Ga 44: -1.06 -1.95 0.61; O 134: -1.68 1.35 1.48; Zn 68: -0.67 2.55 0.39; O 83: 0.58 0.01 2.82; O 158: 0.66 -2.54 1.28; O 78: -2.71 -1.30 -0.25; Ga 32: 1.84 1.19 2.26; Ga 35: -1.33 0.16 2.95; O 163: -2.19 1.87 -1.52; O 108: -1.86 -1.51 2.21; O 106: 1.94 -2.29 -1.35; O 90: 2.58 0.47 -2.02; O 122: 1.05 2.73 1.64; O 144: 3.17 0.79 1.02; O 104: -0.89 -3.23 -0.72; O 132: -1.56 -1.40 -2.73; Zn 64: 0.26 -2.47 -2.44; Zn 66: -0.53 2.18 -2.74; O 80: 0.15 3.37 -1.21; In 11: -3.09 0.03 -1.97; Ga 45: 1.37 0.73 -3.47; Ga 29: 2.09 -3.17 0.22", "about_this_form": ["The film doesn't go back once this defect is undone, so its changes include a lasting rearrangement."], "atoms": [{"line": "O 1s of atom 163", "is": "the most changed O within 4 Å", "neighbours_(and_how_many_O_each_metal_has)": "Ga at 1.87 Å (4 O), Zn at 2.09 Å (3 O), In at 2.09 Å (6 O)", "from_the_defect_Å": 3.26, "in_the_perfect_film": "Ga at 1.93 Å (4 O), Zn at 1.98 Å (5 O), Zn at 2.14 Å (4 O), In at 2.15 Å (6 O)", "moved_from_there_Å": 0.17, "initial-state_shift_in_r²SCAN_eV": 0.05, "of_which_the_change_from_the_perfect_film_eV": -0.74, "shift_with_the_hole_eV": {"r²SCAN": -0.14, "LAK": -0.16, "HSE06": -0.15}}, {"line": "Ga 2p of atom 45", "is": "a metal with a share of the trapped electrons", "neighbours": "O at 1.90, 1.93 and 1.94 Å; nearest metal Zn at 2.49 Å", "from_the_defect_Å": 3.8, "in_the_perfect_film": "O at 1.82, 1.84, 1.87 and 1.88 Å; nearest metal In at 2.98 Å", "moved_from_there_Å": 0.39, "s_electrons_gained_in_r²SCAN": 0.1, "initial-state_shift_in_r²SCAN_eV": -0.23, "of_which_the_change_from_the_perfect_film_eV": -0.17, "shift_with_the_hole_eV": {"r²SCAN": -0.72, "LAK": -0.75, "HSE06": -0.79}}, {"line": "Zn 2p of atom 66", "is": "a metal with a share of the trapped electrons", "neighbours": "O at 2.05, 2.07 and 2.09 Å; nearest metal Ga at 2.49 Å", "from_the_defect_Å": 3.54, "in_the_perfect_film": "O at 1.87, 1.93, 2.04 and 2.14 Å; nearest metal Zn at 2.68 Å", "moved_from_there_Å": 0.9, "s_electrons_gained_in_r²SCAN": 0.07, "initial-state_shift_in_r²SCAN_eV": 0.65, "of_which_the_change_from_the_perfect_film_eV": 0.3, "shift_with_the_hole_eV": {"r²SCAN": 0.1, "LAK": 0.1, "HSE06": 0.05}}], "other_atoms_within_4_Å": {"columns": "the atom (and its neighbours), its distance from the defect in Å, its initial-state shift in r²SCAN, and the change in that from the perfect film, in eV", "rows": ["Ga 44 (4 O, was 5 O) 2.30 1.05 1.09", "O 134 (Ga2Zn, was InGa2Zn) 2.62 -0.06 0.02", "Zn 68 (4 O, was 5 O) 2.67 -0.04 -0.08", "O 83 (Ga2Zn) 2.88 0.14 0.07", "O 158 (Ga3) 2.92 0.69 0.56", "O 78 (In3Ga) 3.01 0.34 0.42", "Ga 32 (4 O) 3.15 -0.01 0.09", "Ga 35 (5 O) 3.24 0.21 0.07", "O 108 (InGa2) 3.26 0.27 0.35", "O 106 (Ga2Zn) 3.29 0.18 0.06", "O 90 (InGa2) 3.31 -0.35 -0.23", "O 122 (InGaZn2) 3.36 0.22 0.18", "O 144 (In2GaZn) 3.42 -0.08 -0.15", "O 104 (InGaZn2) 3.43 0.23 0.27", "O 132 (In2Zn2) 3.44 -0.46 0.05", "Zn 64 (5 O) 3.48 -0.11 -0.12", "O 80 (Zn4, was GaZn2) 3.58 -0.05 -0.43", "In 11 (6 O) 3.66 -0.01 -0.10", "Ga 29 (4 O) 3.81 0.52 0.13"]}, "initial-state_shifts_in_r²SCAN_of_the_cell's_95_O": {"mean_change_from_the_perfect_film_of_the_13_within_4_Å_eV": 0.03, "greatest_eV": {"here": 1.01, "at_the_same_sites_in_the_perfect_film": 1.0}, "number_over_+0.8_eV": {"here": 3, "at_the_same_sites_in_the_perfect_film": 2}}, "mean_seconds_for_one_hole_on_16_vCPUs,_with_the_last_two_starting_from_r²SCAN's_orbitals": {"the start in PBEsol": 338, "r²SCAN": 608, "LAK": 631, "HSE06": 3113}, "run_times": ["r²SCAN ground state, with core levels and field gradients, in VASP, 2 runs (167 to 168 atoms): 440 to 535 s each on 16 vCPUs (AMD EPYC, Intel Xeon).", "single points with a core hole in r²SCAN, then LAK, then HSE06, in VASP, 3 runs (167 atoms): 3,855 to 5,153 s each on 16 vCPUs (AMD EPYC, Intel Xeon).", "LAK ground state, with core levels and field gradients, in VASP (167 atoms): 968 s on 16 vCPUs (AMD EPYC).", "HSE06 ground state, with core levels and field gradients, in VASP (167 atoms): 2,649 s on 16 vCPUs (Intel Xeon)."]}